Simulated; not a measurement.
{"formula": "RbBS3", "space_group": "P2_1/c", "property": "elastic stiffness", "method": {"name": "r²SCAN, from the stresses under strains of about 1% with the atoms relaxed, at 0 K", "program": "dft", "known_error": "In our tests of r²SCAN on semiconductors and insulators without moments, the bulk modulus was typically 6% from the measured one (167 crystals), and the shear modulus 4%, mostly too high (57)."}, "notes": ["The constants are the independent ones, in Voigt's notation, with x along a and y in the plane of a and b.", "The first three moduli are a polycrystal's, as Hill's means of Reuss's and Voigt's bounds, and they give the sound speeds and the Debye temperature. The hydrostatic bulk modulus is a single crystal's, in the limit of zero pressure. The minimum conductivity is Cahill's estimate of what vibrations alone would carry in the same solid fully disordered, at high temperature, and isn't the crystal's.", "An elastically stable crystal can still have unstable vibrations.", "The remaining notes are on the crystal's structure and ground state.", "The gap in r²SCAN is typically 20 to 30% too narrow, by our tests."], "caution": "Some of these results are doubtful; see the notes after them.", "values": {"bulk_modulus_GPa": 18.7, "shear_modulus_GPa": 10.8, "young_modulus_GPa": 27.3, "poisson_ratio": 0.26, "elastically_stable": true, "elastic_constants_GPa": {"C11": 26.8, "C12": 11.7, "C13": 10.4, "C22": 32.0, "C23": 6.0, "C33": 68.3, "C44": 8.5, "C55": 10.4, "C66": 12.7, "C15": -1.0, "C25": 1.3, "C35": -17.8, "C46": -0.5}, "density_g_per_cm3": 2.67, "hydrostatic_bulk_modulus_GPa": 16.9, "bulk_modulus_bounds_GPa": [16.9, 20.4], "shear_modulus_bounds_GPa": [8.8, 12.9], "universal_anisotropy_index": 2.6, "bulk_over_shear_modulus": 1.72, "young_moduli_along_x_y_z_GPa": [21.4, 26.1, 34.3], "linear_compressibilities_along_x_y_z_per_TPa": [23.9, 18.1, 17.0], "longitudinal_sound_speed_km_per_s": 3.52, "transverse_sound_speed_km_per_s": 2.02, "mean_sound_speed_km_per_s": 2.24, "debye_temperature_K": 231, "minimum_lattice_thermal_conductivity_W_per_m_K": 0.51}, "structure": {"cell": {"a": 7.128, "b": 11.925, "c": 5.83, "beta": 105.04}, "sites": [["Rb", "4e", 0.2412, 0.0802, 0.2976], ["B", "4e", 0.2084, 0.7317, 0.1839], ["S", "4e", 0.0557, 0.6962, 0.8731], ["S", "4e", 0.31, 0.5972, 0.348], ["S", "4e", 0.4337, 0.6772, 0.6689]], "relaxed_in": "r²SCAN", "starting_structure": "a measured one from the Crystallography Open Database"}, "ground_state": {"method": "r²SCAN", "program": "dft", "energy_above_hull_meV_per_atom": 0, "magnetic_order": "none"}, "notes_on_the_results": {"notes": ["The crystal is so anisotropic that its polycrystal's shear modulus, and what follows from that, is only a rough guide."]}, "run_times": {"this_property": ["r²SCAN relaxation in a fixed cell for the elastic constants, 9 runs (20 atoms, 40 k-points): from 8 s (2 steps) to 27 s (6 steps) on 16 vCPUs (AMD EPYC), summing to 3.0 min."]}}